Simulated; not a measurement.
{"formula": "Ba2Pt4Zn5", "space_group": "Fmmm", "property": "Bader charges", "method": {"name": "r²SCAN, with Bader's analysis of the density", "program": "our DFT code", "known_error": "In our tests on over 100 crystals, our DFT code's and VASP's mean charges of an element differed by 0.01 e in the median, and by about 0.3 e at most, in perchlorates, where our DFT code's match a calculation with all the electrons."}, "notes": ["Sites are numbered by element in the order of the structure's list, and are given only where an element's atoms differ by 0.05 e or more.", "A Bader charge is not an oxidation state: in a salt it's usually smaller, and in an alloy it also counts how the atoms share the space.", "Our own script averages the atoms' charges, and gives any maximum of the density on a bond between two like atoms of a non-metal or metalloid to those atoms.", "Electrons between the atoms, as in an electride, count as an atom's unless the density has a maximum there.", "The values leave out spin–orbit coupling."], "values": {"mean_charges_e": {"Ba": 1.31, "Pt": -1.08, "Zn": 0.34}, "charges_of_unlike_sites_e": {"Zn1": 0.35, "Zn2": 0.37, "Zn3": 0.3}, "mean_basin_volumes_Å3": {"Ba": 26.0, "Pt": 25.4, "Zn": 15.1}}, "structure": {"cell": {"a": 5.764, "b": 10.588, "c": 15.008}, "sites": [["Ba", "8i", 0, 0, 0.3497], ["Pt", "16m", 0, 0.1566, 0.1249], ["Zn", "4a", 0, 0, 0], ["Zn", "8e", 0.25, 0.25, 0], ["Zn", "8f", 0.25, 0.25, 0.25]], "relaxed_in": "r²SCAN", "starting_structure": "a calculated one from the Alexandria database"}, "ground_state": {"method": "r²SCAN", "program": "our DFT code", "energy_above_hull_meV_per_atom": 54, "magnetic_order": "none"}, "run_times": {"this_property": ["Our DFT code, r²SCAN single point with Bader charges (11 atoms, 480 k-points): 16 s on 16 vCPUs (AMD EPYC)."]}}